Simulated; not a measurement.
{"formula": "SrNi2P2", "space_group": "I4/mmm", "property": "optical response and colour of a metal", "method": {"name": "r²SCAN", "program": "dft", "known_error": "In our tests on 21 metals, its reflectance near 633 nm missed the measured one by 4 percentage points in the median, but by 19 to 28 in copper, TiN and AuAl₂, and in an earlier test by 38 in VN."}, "notes": ["The spectrum is that of independent particles, without local fields or spin–orbit coupling. The free electrons' damping isn't calculated, but taken as 0.1 eV. The transitions between bands are smeared by 0.1 eV, and their lifetimes, which would smooth peaks and dips, are left out.", "A reflectance is a flat surface's at normal incidence, and the colour is that of its mirror reflection in daylight. They and ε are means over polarisations. The film is free-standing and has that mean ε, and the sunlight is AM1.5G. The sphere is far smaller than the wavelength, and a value for a range is a mean over photon energy.", "The lowest plasmon is taken as the first energy at which ε₁ rises through zero with an ε₂ under 2, or under 5 if that zero is sharp. The strongest peak of energy loss can lie far higher. Over 8 eV ε₁ often grazes zero, so the plasmon can be many eV wide, and another zero could have counted. Its energy hasn't been tested against measurement."], "structure": {"cell": {"a": 3.887, "c": 11.105}, "sites": [["Sr", "2a", 0, 0, 0], ["Ni", "4d", 0, 0.5, 0.25], ["P", "4e", 0, 0, 0.3485]], "relaxed_in": "r²SCAN", "starting_structure": "a calculated one from the Materials Project"}, "values": {"unscreened_plasma_energy_of_free_electrons_eV": 4.93, "least_unscreened_plasma_energy_over_polarisations_eV": 3.21, "polarisation_of_plasmon_and_onset": "across c", "lowest_plasmon_eV": 16.37, "interband_onset_eV": null, "reflectance_percent": {"450 nm": 30, "550 nm": 39, "633 nm": 52, "650 nm": 55}, "permittivity_at_633_nm": {"ε1": -3.0, "ε2": 4.8}, "interband_ε2": {"0.5 eV": 52, "0.75 eV": 32, "1 eV": 19, "1.25 eV": 10, "1.5 eV": 8.9, "2 eV": 4.5, "3 eV": 5.4, "5 eV": 6.8}, "plasmonic_quality_−ε1/ε2_at_633_nm": 0.61, "colour_CIELAB": {"L*": 70, "a*": 8, "b*": 14, "C*": 16}, "sunlight_absorbed_by_an_opaque_piece_percent": 41, "daylight_through_a_10_nm_film_percent": 56, "width_of_hyperbolic_range_eV": 0.0, "absorption_of_a_small_sphere_in_water_um2_per_um3": {"400 to 700 nm": 31, "700 to 1350 nm": 8.7}, "mean_interband_ε2_from_800_to_2500_nm": 22}, "ground_state": {"method": "r²SCAN", "program": "dft", "energy_above_hull_meV_per_atom": 0, "magnetic_order": "none"}, "notes_on_the_results": {"notes": ["The free electrons' plasma energy is 4.93 eV (5.6 across c and 3.2 along c). The plasmon is given for light polarised across c, where the crystal conducts best. That polarisation's ε₁ first rises through zero at 2.04 eV, but with an ε₂ of 6.1 that is too damped to count as a plasmon. The lowest zero that is sharp, or has little loss, is the plasmon at 16.37 eV. By axis, the lowest plasmons are: none under 8 eV (a zero at 2.04 eV is too damped) across c and 2.45 eV along c.", "Up to 8 eV, the mean ε₂ of the transitions between bands has local peaks of 6.6 at 2.6 eV and 8.1 at 4.4 eV. For light polarised across c, the ε₂ of the transitions between bands is already over 1 at 0.3 eV, the lowest energy that is looked at, so no onset is given. A clear window, in which it stays under 1 just above the plasmon, is looked for only where the plasmon lies under 5 eV.", "At 633 nm, by axis, ε is −1.4 + 6.0i across c and −6.0 + 2.6i along c. Depending on the polarisation, it reflects 40% across c and 76% along c, a contrast of 36 points.", "Between 0.5 and 5 eV, a small sphere of it in water absorbs with its most prominent peak at 2.13 eV, where its cross-section for each volume is 57 μm² per μm³ and ε is −3.4 + 1.8i for the polarisation that absorbs most. The sphere's plasmon needs ε₁ near −3.5 and a small ε₂.", "From 6.06 eV to 6.52 eV, ε₁ is negative for one polarisation and positive for another, and that is the widest of several such stretches. But to count as hyperbolic it has to be larger in size than ε₂ in both, and no such range is 0.05 eV wide. Within that stretch it comes nearest at 6.32 eV, where ε is −0.52 + 4.2i across c and 0.73 + 5.5i along c.", "The remaining notes are on the crystal's structure and ground state.", "The crystal's relaxation began in space group Immm with 15 atoms in the primitive cell, and ended within 0.03 Å of the higher symmetry of space group I4/mmm."]}, "run_times": {"this_property": ["r²SCAN single point with independent-particle optics (5 atoms, 800 k-points, 41 empty bands): 5.3 min on 4 vCPUs (AMD EPYC)."]}}